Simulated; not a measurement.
{"formula": "Cu2ZnSnS4", "space_group": "P-42m", "property": "dielectric response", "method": {"name": "r²SCAN perturbation theory, at 0 K", "program": "dft", "known_error": "In our tests against measurements, in r²SCAN, electronic permittivities were typically 5% off (81 crystals)."}, "notes": ["The values leave out spin–orbit coupling.", "The remaining notes are on the crystal's structure and ground state.", "r²SCAN puts Cu's and Ag's filled d levels too high, so such a compound's gap is typically 0.6 to 1.1 eV too narrow, and can close."], "caution": "Some of these results are doubtful; see the notes after them.", "structure": {"cell": {"a": 5.405, "c": 5.426}, "sites": [["Cu", "2e", 0.5, 0, 0], ["Zn", "1b", 0.5, 0.5, 0.5], ["Sn", "1c", 0, 0, 0.5], ["S", "4n", 0.2578, 0.2578, 0.2345]], "relaxed_in": "r²SCAN", "starting_structure": "a calculated one from the Open Quantum Materials Database"}, "values": {"static_permittivity": null, "electronic_permittivity": null, "ionic_permittivity": null, "refractive_index": null, "principal_refractive_indices": null, "birefringence": null, "reflectance_below_the_gap": null, "electronic_polarisability_Å3_per_formula_unit": null, "static_permittivity_tensor": null, "electronic_permittivity_tensor": null, "born_charges_e": null, "infrared_active_frequencies_cm-1": null, "permittivity_that_each_adds": null, "other_optical_frequencies_cm-1": null, "highest_polar_longitudinal_frequency_cm-1": null}, "ground_state": {"method": "r²SCAN", "program": "dft", "energy_above_hull_meV_per_atom": 6, "magnetic_order": "none"}, "notes_on_the_results": {"notes": ["The k-mesh may be coarse for the vibrations. It wasn't refined further, since a small error in their forces would change the static permittivity by under 4%.", "The numbers that follow are only as calculated, and are too unsure to count as results. In r²SCAN the least direct gap is only 0.28 eV, under our limit of 0.3 eV, below which the response to a field may not be converged.", "Electronic permittivity ε∞, with the ions held: 9.58 in the plane of a and b and 10.22 along c, with a mean of 9.79. Well below the gap and above the vibrations, the mean gives a refractive index of 3.129, and the birefringence is 0.101, with the higher index for a field along c. The least direct gap is only 0.28 eV in r²SCAN, whose gaps are usually too narrow, so the electronic permittivity and the figures that grow with it may be too large. In our tests r²SCAN's ε∞ was 7% above measurement in GaAs, but 29% in Cu₂O, whose band edge has d states.", "Born charges in e, as means over directions: Cu +0.83, Zn +2.07 (principal values +1.66, +2.27 and +2.27), Sn +3.20, S −1.73 (principal values −2.69, −1.46 and −1.05).", "Static permittivity, with the ions free and the cell held: 12.7 in the plane of a and b and 11.9 along c, with a mean of 12.4. Of the 2.61 that the ions add to the mean permittivity, 1.11 comes from the vibration at 233 cm⁻¹ (kinetic energy 72% S and 21% Cu), 0.58 from that at 324 cm⁻¹ (80% S and 20% Sn) and 0.29 from that at 286 cm⁻¹ (65% S and 29% Zn). The polar vibrations' mean frequency, weighted by what each adds and taken over inverse squares, is 258 cm⁻¹. That leaves out those under 152 cm⁻¹, which together add only 0.09.", "Optical vibrations at Γ, without the longitudinal shift, in cm⁻¹: 69, 75* (×2), 83*, 89* (×2), 152*, 164* (×2), 233* (×2), 277, 286*, 289* (×2), 305, 309, 324* (×2), 327*, 330. Those marked * are infrared-active. The lowest optical vibration's kinetic energy is 87% Cu and 13% S, and the highest one's 100% S. With the field that a long polar wave brings, the highest frequency in any direction is 343 cm⁻¹, and that vibration's kinetic energy is 79% S and 20% Sn."]}, "run_times": {"this_property": ["r²SCAN DFPT Γ-point phonons, permittivity and Born charges with their ground state (8 atoms, 250 k-points, further k-points of its own for the field's response): 58 s on 16 vCPUs (AMD EPYC)."]}}